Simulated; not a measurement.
{"formula": "YCuHfS4", "space_group": "Imma", "property": "Seebeck coefficient against doping and temperature", "of": {"carriers": "electrons"}, "method": {"name": "Boltzmann equation at a constant relaxation time, on HSE06's bands with spin–orbit coupling, as our own script fitted them to its levels and r²SCAN's", "program": "The DFT code and BoltzTraP2 26.3.1", "known_error": "In our tests on 16 doped crystals with gaps under 1 eV in r²SCAN, it missed 66 measured coefficients by 20 μV/K in the median, and nine in ten by under 70."}, "notes": ["BoltzTraP2 interpolated the bands from 125 k-points that symmetry leaves distinct, and misses further points near the edges by about 1 meV.", "Each mass is that of one parabolic band with as many electrons and the same conductivity or Seebeck coefficient.", "The values without an axis are for grains of all orientations side by side.", "While one sign of carrier conducts, the coefficient depends on how the relaxation time changes with energy, and not on its length. The second set of values has scattering in proportion to the density of states, which in doped crystals missed measurements by more, nearly always falling short, and sometimes had the wrong sign.", "Doping only moves the Fermi level in the static crystal's bands, which is crude at 10²¹ per cm³. Phonon drag and polarons are left out, and whether the crystal can be so doped or so heated isn't calculated.", "The remaining notes are on the crystal's structure and ground state.", "r²SCAN puts Cu's and Ag's filled d levels too high, so such a compound's gap is typically 0.6 to 1.1 eV too narrow, and can close."], "caution": "Some of these results are doubtful; see the notes after them.", "structure": {"cell": {"a": 7.431, "b": 7.594, "c": 10.681}, "sites": [["Y", "4a", 0, 0, 0], ["Cu", "4e", 0, 0.25, 0.6212], ["Hf", "4c", 0.25, 0.25, 0.25], ["S", "8h", 0, 0.0138, 0.2552], ["S", "8i", 0.244, 0.25, 0.4873]], "relaxed_in": "r²SCAN", "starting_structure": "a calculated one from the Alexandria database"}, "values": {"net_doping_per_cm3": [1e+18, 1e+19, 1e+20, 1e+21], "seebeck_coefficient_microvolt_per_K": {"300 K": [-344, -163, -50, null], "600 K": [-442, -250, -98, null], "900 K": [-497, -312, -146, null]}, "seebeck_coefficient_with_scattering_by_density_of_states_microvolt_per_K": {"300 K": [-287, -114, -19, null], "600 K": [-379, -189, -44, null], "900 K": [-431, -239, -72, null]}, "seebeck_coefficient_by_axis_microvolt_per_K": {"a": {"300 K": [-346, -165, -54, null], "600 K": [-448, -256, -106, null], "900 K": [-505, -322, -158, null]}, "b": {"300 K": [-346, -164, -50, null], "600 K": [-443, -251, -99, null], "900 K": [-501, -312, -146, null]}, "c": {"300 K": [-339, -158, -43, null], "600 K": [-433, -241, -85, null], "900 K": [-481, -296, -127, null]}}, "conductivity_over_relaxation_time_1e18_per_ohm_m_s": {"300 K": [0.084, 0.8, 6.5, null], "600 K": [0.075, 0.73, 6.2, null], "900 K": [0.068, 0.66, 5.8, null]}, "conductivity_over_relaxation_time_by_axis_1e18_per_ohm_m_s": {"a": {"300 K": [0.092, 0.89, 7.7, null], "600 K": [0.085, 0.83, 7.5, null], "900 K": [0.08, 0.78, 7.2, null]}, "b": {"300 K": [0.085, 0.82, 6.8, null], "600 K": [0.077, 0.75, 6.4, null], "900 K": [0.07, 0.68, 6.0, null]}, "c": {"300 K": [0.074, 0.7, 5.1, null], "600 K": [0.063, 0.61, 4.7, null], "900 K": [0.054, 0.52, 4.2, null]}}, "undoped_seebeck_coefficient_microvolt_per_K": {"600 K": -228, "900 K": -170}, "undoped_seebeck_coefficient_with_scattering_by_density_of_states_microvolt_per_K": {"600 K": -636, "900 K": -473}, "undoped_seebeck_coefficient_by_axis_microvolt_per_K": {"a": {"600 K": -20, "900 K": -95}, "b": {"600 K": -569, "900 K": -332}, "c": {"600 K": -238, "900 K": -115}}, "undoped_conductivity_over_relaxation_time_1e18_per_ohm_m_s": {"600 K": 0.00022, "900 K": 0.01}, "undoped_conductivity_over_relaxation_time_by_axis_1e18_per_ohm_m_s": {"a": {"600 K": 0.0003, "900 K": 0.013}, "b": {"600 K": 0.00018, "900 K": 0.009}, "c": {"600 K": 0.00018, "900 K": 0.0085}}, "undoped_carriers_of_each_sign_per_cm3": {"600 K": 1900000000000000.0, "900 K": 1e+17}, "fermi_level_above_the_conduction_band_bottom_eV": {"300 K": [-0.04, 0.04, 0.21, null], "600 K": [-0.13, -0.01, 0.19, null], "900 K": [-0.26, -0.07, 0.17, null]}, "conductivity_mass_in_electron_masses": {"300 K": [0.34, 0.35, 0.43, null], "600 K": [0.38, 0.39, 0.45, null], "900 K": [0.42, 0.43, 0.49, null]}, "seebeck_mass_in_electron_masses": {"300 K": [0.31, 0.32, 0.36, null], "600 K": [0.33, 0.34, 0.38, null], "900 K": [0.37, 0.37, 0.42, null]}, "highest_power_factor_over_relaxation_time_1e10_W_per_m_K2_s": {"300 K": 2.5, "600 K": 9.9, "900 K": 22}, "doping_at_that_power_factor_per_cm3": {"300 K": 6e+20, "600 K": 6e+20, "900 K": 7e+20}, "seebeck_coefficient_at_that_power_factor_microvolt_per_K": {"300 K": -31, "600 K": -61, "900 K": -87}, "with_a_coefficient_of_at_least_100_microvolt_per_K": {"highest_power_factor_over_relaxation_time_1e10_W_per_m_K2_s": {"300 K": 2.2, "600 K": 6.2, "900 K": 16}, "doping_at_that_power_factor_per_cm3": {"300 K": 2e+19, "600 K": 6e+19, "900 K": 3e+20}, "seebeck_coefficient_at_that_power_factor_microvolt_per_K": {"300 K": -133, "600 K": -129, "900 K": -100}}, "gap_of_these_bands_eV": 0.99}, "ground_state": {"method": "r²SCAN", "program": "dft", "energy_above_hull_meV_per_atom": 10, "magnetic_order": "none"}, "notes_on_the_results": {"notes": ["The bands are r²SCAN's, corrected by a fit to HSE06's own levels at 36 k-points. Near the edges the fit misses a point that is left out of it by about 4 meV, on average.", "The bands have a gap of 0.99 eV, against a gap of 0.27 eV in r²SCAN with spin–orbit coupling.", "Within 0.3 eV of their bottom, the conduction bands have minima at Γ (one valley).", "The undoped values hang on the gap, and the coefficient above all on the assumption that electrons and holes have the same relaxation time. At 600 K they hold only for a perfect crystal, since a real one's defects can outnumber so few carriers. At 300 K the gap is too wide for the sums to give them.", "A null Seebeck coefficient at one doping is where the Fermi level would lie over 0.5 eV beyond the gap, which wasn't calculated.", "The highest power factor is sought among the dopings of 10¹⁷ to 10²¹ per cm³ that give the coefficient the carriers' own sign, and leave the Fermi level within 0.5 eV of the gap. At 300, 600 and 900 K it is still rising at one of those limits. At 300, 600 and 900 K its coefficient is under 100 μV/K in size, so the carriers' own conduction of heat would leave a poor thermoelectric."]}, "run_times": {"this_property": ["r²SCAN+SOC single point with band energies, 5 runs (14 atoms, 72 k-points): from 13 s (bands at 27 k-points) to 86 s (bands at 78 k-points) on 16 vCPUs, summing to 2.6 min.", "Gaussian-process model of a hybrid's correction to the bands, 3 runs: 1 to 2 s each on 4 vCPUs (Intel Xeon), summing to 5 s.", "HSE06+SOC single point with band energies, 3 runs (14 atoms, 16 k-points, light settings): from 73 s (bands at 12 k-points) to 2.6 min (bands at 9 k-points) on 32 vCPUs (Intel Xeon), summing to 6.0 min.", "BoltzTraP2, band interpolation and Boltzmann transport (14 atoms, 9 bands, 125 irreducible k-points): 4 s on 4 vCPUs (Intel Xeon).", "BoltzTraP2, band interpolation and search for valleys (14 atoms, 9 bands, 125 irreducible k-points): 2 s on 4 vCPUs (Intel Xeon).", "Together these used 3.9 vCPU-hours."]}}